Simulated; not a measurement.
{"formula": "MgGaVO4", "space_group": "Imma", "property": "surface energy and band edges", "of": {"face": "(0 0 1)", "terminations": ["half a plane of Ga, with 2 O at 0.89 Å beneath it as cut", "half a plane of Ga, with V2O4 at 1.09 Å beneath it as cut"]}, "method": {"name": "r²SCAN+U (U = 1 eV on V) on a slab", "program": "dft"}, "notes": ["The cut leaves half of one plane on each side, and a face that ends in a whole plane can have very different values.", "The cut breaks 5.8 Ga–O (1.86 to 1.88 Å), 5.8 Mg–O (2.06 Å) and 5.8 V–O (1.98 Å) bonds per nm², for the two new faces together.", "The slab's two sides differ, so its energy and stress are their means, and any pair of numbers is in the order of the terminations.", "With a U, the d or f electrons at a face may have several states, and no other was sought.", "The slab is bare and stoichiometric. A learned potential (PET-OMat) chose its cut.", "The remaining notes are on the crystal's structure and ground state.", "In our tests on oxides, the gap in r²SCAN with a U missed measured ones by 0.5 eV on average, and was about as often too wide as too narrow.", "r²SCAN+U can choose the wrong magnetic order, or give one to a crystal that really has none."], "caution": "Some of these results are doubtful; see the notes after them.", "structure": {"cell": {"a": 5.899, "b": 5.883, "c": 8.304}, "sites": [["Mg", "4c", 0.25, 0.25, 0.25], ["Ga", "4e", 0, 0.25, 0.6313], ["V", "4a", 0, 0, 0], ["O", "8h", 0, 0.0076, 0.238], ["O", "8i", 0.2418, 0.25, 0.0015]], "relaxed_in": "r²SCAN+U (U = 1 eV on V)", "starting_structure": "a calculated one from the Alexandria database", "slab": {"atoms": 140, "thickness_A": 20.8, "surface_cell": {"a": 5.88, "b": 11.8, "gamma": 90.0}}}, "values": {"mean_surface_energy_J_per_m2": null, "ionisation_energy_eV": null, "electron_affinity_eV": null}, "ground_state": {"method": "r²SCAN+U", "program": "dft", "energy_above_hull_meV_per_atom": 0, "magnetic_order": "antiferromagnetic"}, "notes_on_the_results": {"notes": ["Those differ slightly, which adds to the error of any difference between the runs, and can by itself fail a check.", "As cut, the slab has an electric field inside, from a polar cut or from charge that passes between its sides, and it wasn't relaxed. Another termination of this face needn't have one. Such a field tilts a slab's levels, and makes its energy depend on its thickness. So its figures are unreliable, and none is given as a value."], "on_the_method": {"known_error": "None applies, since it gives no value."}}, "run_times": {"this_property": ["The learned potential PET-OMat, first guess at the structure, which DFT may not use (28 atoms): 12 s on 4 vCPUs (AMD EPYC).", "The learned potential PET-OMat, screening and relaxations of candidate slabs, 4 runs: from 69 s (at most 96 atoms, 1 face) to 4.8 min (at most 200 atoms, 5 faces) on 16 vCPUs (Intel Xeon), summing to 12 min.", "r²SCAN+U single point, 2 runs (140 atoms, spin-polarised, cell with vacuum): 30 min (8 k-points) and 2.0 h (50 k-points) on 32 vCPUs.", "r²SCAN+U single point (84 atoms, 16 k-points, spin-polarised, cell with vacuum): 22 min on 16 vCPUs (Intel Xeon).", "r²SCAN+U single point, 26 runs (spin-polarised): from 7 s (28 atoms, 48 k-points) to 63 min (84 atoms, 100 k-points, cell with vacuum) on 16 vCPUs, summing to 3.3 h.", "r²SCAN+U single point, 2 runs (140 atoms, 50 k-points, spin-polarised, cell with vacuum): 27 to 45 min each on 32 vCPUs.", "r²SCAN+U relaxation in a fixed cell, 13 runs (spin-polarised): from 68 s (28 atoms, 48 k-points, 5 steps) to 23 min (140 atoms, 8 k-points, cell with vacuum, 9 steps) on 16 vCPUs, summing to 1.8 h.", "r²SCAN+U single point with band energies, 4 runs (spin-polarised, cell with vacuum): from 13 min (84 atoms, 25 k-points, bands at 38 k-points) to 26 min (140 atoms, 15 k-points, bands at 22 k-points) on 16 vCPUs (Intel Xeon), summing to 73 min.", "r²SCAN+U single point with band energies (28 atoms, 24 k-points, bands at 1 k-point, spin-polarised): 33 s on 4 vCPUs (Intel Xeon).", "HSE06 single point with band energies (28 atoms, 24 k-points, bands at 2 k-points, spin-polarised): 43 s on 16 vCPUs (AMD EPYC).", "HSE06 single point, 3 runs (84 atoms, 6 k-points, spin-polarised, cell with vacuum): 2.2 to 3.0 h each on 32 vCPUs (Intel Xeon), summing to 7.9 h.", "HSE06 single point (56 atoms, 9 k-points, spin-polarised, cell with vacuum): 40 min on 16 vCPUs (AMD EPYC).", "Together these used 492 vCPU-hours.", "These runs were for 6 cuts of its faces together."]}}